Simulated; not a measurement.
{"formula": "ScF3", "space_group": "Pm-3m", "property": "the electronic and static permittivities, Born charges and optical vibrations at Γ", "method": {"name": "the dielectric response, starting from the crystal as relaxed in LDA", "program": "our DFT code", "run_in": "LDA", "as_run": ["Our DFT code calculated the response to a field and the vibrations at Γ by perturbation theory in LDA, for the relaxed crystal."], "by_quantity": ["birefringence: LDA, of the electrons alone, at long wavelengths; in size", "refractive index: LDA, of the electrons alone, at long wavelengths"], "in_general": "Perturbation theory gives the electronic permittivity and, except in most magnets, the Born charges. Where it can't take the ground state's functional, another stands in. Harmonic vibrations give the ions' part. Against measurements, r²SCAN's electronic permittivity was typically 5% off (HSE06's 2%), at worst 31% high or 66% low, and the top frequency 3%. Across 120 crystals, r²SCAN's static permittivity was typically 4% off below 20, and 21% above. Our DFT code gives the electrons' response and force constants. A repeat uses VASP. Our own scripts take slopes where runs give only forces or Berry phases, impose symmetry and sum rules, find the modes, and apply Gonze and Lee's formulas."}, "notes": ["Our DFT code calculated the response to a field and the vibrations at Γ by perturbation theory in LDA, for the relaxed crystal."], "structure": {"cell": {"a": 3.973}, "sites": [["Sc", "1a", 0, 0, 0], ["F", "3d", 0.5, 0, 0]], "relaxed_in": "LDA", "starting_structure": "a measured one from the Crystallography Open Database"}, "values": {"electronic_permittivity": 2.28, "static_permittivity": 8.0, "refractive_index": 1.509, "birefringence": 0, "lowest_optical_vibration_at_Γ_in_cm⁻¹": 124, "highest_vibration_at_Γ_without_the_longitudinal_shift_in_cm⁻¹": 487, "highest_vibration_at_Γ_with_the_longitudinal_shift_in_cm⁻¹": 693}, "notes_on_the_results": {"notes": ["Electronic permittivity ε∞, with the ions held: 2.28. Well below the gap and above the vibrations, the mean gives a refractive index of 1.509.", "Born charges in e, as means over directions: Sc +3.98, F −1.33 (principal values −2.70, −0.64 and −0.64).", "Static permittivity, with the ions free and the cell held: 7.96. Of the 5.68 that the ions add to the mean, 3.65 comes from the vibration at 187 cm⁻¹ (kinetic energy 64% F and 36% Sc) and 2.03 from that at 487 cm⁻¹ (80% F and 20% Sc). The polar vibrations' mean frequency, weighted by what each adds and taken over inverse squares, is 225 cm⁻¹.", "Optical vibrations at Γ, without the longitudinal shift, in cm⁻¹: 124 (×3), 187* (×3), 487* (×3). Those marked * are infrared-active. The lowest one's kinetic energy is 100% F, and the highest one's 80% F and 20% Sc. With the field that a long polar wave brings, the highest frequency in any direction is 693 cm⁻¹, and that vibration's kinetic energy is 65% F and 35% Sc."]}, "run_times": {"this_calculation": ["Our DFT code, LDA DFPT Γ-point phonons, permittivity and Born charges with their ground state (4 atoms, 128 k-points): 9 s on 4 vCPUs (Intel Xeon)."]}}